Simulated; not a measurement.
{"formula": "PbCuPuS3", "space_group": "P2_1/m", "property": "effective masses", "method": {"name": "r²SCAN without spin–orbit coupling or phonons, as the bare bands' conductivity masses, averaged over each edge's carriers at 300 K", "program": "The DFT code and BoltzTraP2 26.3.1", "known_error": "We have no test on magnets or on bands as narrow as its electrons', whose masses depend strongly on the functional, and whose real carriers often hop as small polarons."}, "notes": ["A carrier's mass is the harmonic mean over directions.", "The distance to the next band is the least at one k-point, among the states within 0.1 eV of the edge.", "A density-of-states mass is that of one band with both spins which would hold as many carriers.", "The moments are held in their order, which a real crystal may have lost at 300 K. Another order, even of nearly the same energy, can halve or double a heavy mass.", "In reality an actinide's 5f bands are much changed by spin–orbit coupling and by correlation, which are left out, so the figures for any edge that is made of them are only a rough guide.", "Coordinates of k are in the reciprocal axes of the conventional cell.", "The remaining notes are on the crystal's structure and ground state.", "A partly filled 5f shell has several states in r²SCAN, and a calculation can end in one that is up to 0.1 eV per atom above the lowest, with another gap and another ranking of the magnetic orders. An order of the 5f electrons can distort a crystal far more here than it really does: in our tests it strained a cubic one by 3.5%.", "r²SCAN puts the filled 5f levels of plutonium too high and the empty ones too low, so the real gap may be much wider than r²SCAN's.", "The ground state's two gaps alone don't show whether spin–orbit coupling has inverted the bands.", "With spin–orbit coupling a gap in r²SCAN is usually too narrow, unless the bands are inverted, so it needn't be nearer the real one than the gap without.", "r²SCAN can choose the wrong magnetic order, or give one to a crystal that really has none."], "caution": "Some of these results are doubtful; see the notes after them.", "values": {"electron_mass_mₑ": 3.0, "electron_masses_by_direction_mₑ": {"at 20° from [101]": 1.5, "at 10° from [10−1]": 5.3, "along b": 6.8}, "electron_density_of_states_mass_mₑ": 3.8, "effective_density_of_conduction_states_at_300_K_per_cm3": 1.9e+20, "conduction_bottom_at": "zone-boundary point k = (0.5, 0, 0)", "distance_to_the_next_conduction_band_of_its_spin_eV": 0.0, "distance_to_the_conduction_bottom_of_the_other_spin_eV": 0.78, "hole_mass_mₑ": 2.5, "hole_masses_by_direction_mₑ": {"along a": 1.1, "along b": 3.6, "normal to the ab plane": 18}, "hole_density_of_states_mass_mₑ": 2.1, "effective_density_of_valence_states_at_300_K_per_cm3": 7.4e+19, "valence_top_at": "Γ", "distance_to_the_next_valence_band_of_its_spin_eV": 0.0, "distance_to_the_valence_top_of_the_other_spin_eV": 0.83}, "structure": {"cell": {"a": 4.001, "b": 10.538, "c": 6.78, "beta": 107.04}, "sites": [["Pb", "2e", 0.3144, 0.25, 0.4896], ["Cu", "2e", 0.5284, 0.25, 0.0572], ["Pu", "2a", 0, 0, 0], ["S", "2e", 0.9225, 0.25, 0.8544], ["S", "4f", 0.365, 0.5752, 0.7256]], "relaxed_in": "r²SCAN", "starting_structure": "a calculated one from the Alexandria database"}, "ground_state": {"method": "r²SCAN", "program": "dft", "energy_above_hull_meV_per_atom": 15, "magnetic_order": "ferromagnetic", "kind_of_order_is_decided_in_this_method": false}, "notes_on_the_results": {"notes": ["Spin–orbit coupling, which is left out, takes much of r²SCAN's gap, so the real masses may be far from these, and even several times lighter.", "HSE06 puts the conduction bottom at zone-boundary point k = (0, 0, 0.5), so the electrons' masses may differ from these.", "HSE06 puts the valence top at zone-boundary point k = (0, 0, 0.5), so the holes' masses may differ from these.", "The gap of these bands, 0.49 eV, is well under HSE06's, 1.89, so their edges may be other states than the real ones, or have other shapes.", "The remaining notes are on the crystal's structure and ground state.", "The crystal's relaxation began in space group Cmcm with 12 atoms in the primitive cell, and didn't keep that symmetry.", "The ground state's moments on plutonium are the spins alone, without the orbital moments that spin–orbit coupling brings. The real moments on plutonium, and their order, may be quite different, or they may vanish.", "The magnetic order is undecided, since an order that lay near or below parallel spins in rougher runs has no final run on this structure.", "The gap depends on the magnetic order: on the k-points of the final runs in r²SCAN, an order with opposed spins at +6.6 meV per Pu has a gap about 0.3 eV wider than the given order's."]}, "run_times": {"this_property": ["r²SCAN single point with band energies, 6 runs (12 atoms, 162 k-points, spin-polarised): from 66 s to 3.2 min (both of those: bands at 320 k-points) on 16 vCPUs, summing to 12 min.", "BoltzTraP2, band interpolation and Boltzmann transport (12 atoms, 10 bands, 597 irreducible k-points): 5 s on 4 vCPUs (AMD EPYC).", "Together these used 3.2 vCPU-hours."]}}